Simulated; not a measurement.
{"formula": "SrInN", "space_group": "P4/nmm", "property": "band gap", "method": {"name": "HSE06, without phonons or spin–orbit coupling, but for the values that name the coupling", "program": "dft", "known_error": "In our tests HSE06 closed several narrow gaps, of up to 0.3 eV, and an optical one of 0.75 eV. A zero can also be false where the real crystal has a lower symmetry."}, "notes": ["The calculation keeps the crystal's symmetry, so it could miss a gap that needs orbitals or charges to order, or atoms to pair."], "structure": {"origin_choice": 2, "cell": {"a": 3.882, "c": 8.301}, "sites": [["Sr", "2c", 0.25, 0.25, 0.1431], ["In", "2c", 0.25, 0.25, 0.5863], ["N", "2c", 0.25, 0.25, 0.8357]], "relaxed_in": "r²SCAN", "starting_structure": "a calculated one from the Alexandria database"}, "values": {"band_gap_eV": 0.0, "band_gap_with_spin_orbit_eV": 0.0}, "ground_state": {"method": "r²SCAN", "program": "dft", "energy_above_hull_meV_per_atom": 32, "band_gap_eV": 0.0, "magnetic_order": "none"}, "notes_on_the_results": {"notes": ["When HSE06 is made self-consistent with spin–orbit coupling, there is still no gap."]}, "run_times": {"this_property": ["HSE06 single point with band energies (6 atoms, 128 k-points, bands at 2 k-points): 20 s on 16 vCPUs (AMD EPYC).", "r²SCAN+SOC single point with band energies (6 atoms, 216 k-points, with a search for the band edges over many further k-points): 9 s on 16 vCPUs (AMD EPYC).", "HSE06+SOC single point with band energies (6 atoms, 128 k-points, bands at 1 k-point): 46 s on 16 vCPUs (AMD EPYC).", "Together these used 20 vCPU-minutes."]}}